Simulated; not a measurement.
{"formula": "Hf4SnC2Te", "space_group": "P-6m2", "property": "relaxed structure and formation energy", "method": {"name": "r²SCAN", "program": "dft", "known_error": "On alloys and other crystals with few anions or none in our tests, it missed measured formation enthalpies by 0.05 eV per atom and volumes by 1.5% on average. Its competing phases and elements may have used any of our builds. Put on one zero, their energies agreed within 0.13 meV per atom in nine of ten, but about one magnetic run in fifty ended in another state."}, "notes": ["A learned potential took the relaxation's first steps, and DFT finished it. No distortion of lower symmetry was looked for, except any that an order of spins or orbitals brings, so the crystal may be unstable against one.", "The values with spin–orbit coupling rest on a further run, with no atom moved. All the others leave it out.", "The hull is built from a list of measured and predicted phases of these elements, in the same method. Most of those were relaxed by a learned potential and then loosely by DFT, which in a few left the potential's cell as it was.", "In our tests the cohesive energies of 22 transition metals missed by 0.4 eV per atom on average, and a compound carries its elements' errors in proportion.", "The states at the Fermi level are averaged over about 0.1 eV.", "A label such as Hf1 counts that element's sites, in the structure's order.", "Our list of phases has no other structure of this formula, so none was compared."], "structure": {"cell": {"a": 3.431, "c": 13.722}, "sites": [["Hf", "2g", 0, 0, 0.3437], ["Hf", "2h", "1/3", "2/3", 0.171], ["Sn", "1a", 0, 0, 0], ["C", "2i", "2/3", "1/3", 0.2569], ["Te", "1d", "1/3", "2/3", 0.5]], "relaxed_in": "r²SCAN", "before_relaxation": {"source": "a calculated one from the Open Quantum Materials Database", "space_group": "P-6m2", "cell": {"a": 3.434, "c": 13.805}, "sites": [["Hf", "2g", 0, 0, 0.3438], ["Hf", "2h", "1/3", "2/3", 0.1718], ["Sn", "1a", 0, 0, 0], ["C", "2i", "2/3", "1/3", 0.2572], ["Te", "1d", "1/3", "2/3", 0.5]]}}, "values": {"formation_energy_eV_per_atom": -0.862, "energy_above_hull_meV_per_atom": 51, "cohesive_energy_eV_per_atom": 6.64, "band_gap_eV": 0.0, "states_at_fermi_level_per_eV_per_atom": 0.28, "unenhanced_sommerfeld_coefficient_mJ_per_K2_per_mol_of_atoms": 0.66, "density_g_per_cm3": 11.69, "volume_Å3_per_atom": 17.48, "magnetic_order": "none", "formation_energy_with_spin_orbit_eV_per_atom": -0.861, "band_gap_with_spin_orbit_eV": 0.0, "states_at_fermi_level_with_spin_orbit_per_eV_per_atom": 0.29, "dimensions_of_bonding": 3, "is_polar": false, "nearest_neighbours_Å": {"Hf–C": 2.3, "Hf–Te": 2.92, "Hf–Sn": 3.07}, "neighbours": {"Hf1": "3 C at 2.31 Å, 3 Te at 2.92 Å and 9 Hf (3 at 3.09 and 6 at 3.43 Å) [HfC₃Te₃ octahedron, angles 72 to 96°]", "Hf2": "3 C at 2.30 Å, 3 Sn at 3.07 Å and 9 Hf (3 at 3.09 and 6 at 3.43 Å)", "Sn": "6 Hf at 3.07 Å and 6 Sn at 3.43 Å [anticuboctahedron]", "C": "6 Hf (3 at 2.30 and 3 at 2.31 Å)", "Te": "6 Hf at 2.92 Å and 6 Te at 3.43 Å"}, "lowest_mixture_of_other_formulas": [{"formula": "Hf3SnC2", "space_group": "P6_3/mmc", "share_of_atoms": 0.75, "formation_energy_eV_per_atom": -0.948, "structure_is_by_analogy": true}, {"formula": "Hf3Te2", "space_group": "I4/mmm", "share_of_atoms": 0.156, "formation_energy_eV_per_atom": -0.698, "structure_is_from": "the Materials Project"}, {"formula": "HfTe2", "space_group": "P-3m1", "share_of_atoms": 0.094, "formation_energy_eV_per_atom": -0.994, "structure_is_from": "the Materials Project"}], "energy_above_that_mixture_meV_per_atom": 51}, "notes_on_the_results": {"notes": ["Through its 3 C and 3 Te, Hf1 shares a face with 1 Hf, edges with 9 Hf, and corners with 9 Hf (Hf–C/Te–Hf 140 to 180°). Through its 3 C, Hf2 shares edges with 3 Hf, and corners with 9 Hf (Hf–C–Hf 96 to 180°). That count leaves out Sn.", "The formation energy is relative to hcp Hf, grey Sn, graphite and trigonal Te.", "No lower state came from starting with parallel spins.", "Its electrons could fill whole bands, but these overlap the next by at least 1.31 eV."]}, "run_times": {"relaxation_and_ground_state": ["The learned potential PET-MAD, first guess at the structure, which DFT may not use (8 atoms): 11 s on 4 vCPUs (AMD EPYC).", "r²SCAN single point, 5 runs (8 atoms): from 10 s (300 k-points, light settings) to 22 s (784 k-points) on 4 vCPUs (AMD EPYC), summing to 77 s.", "r²SCAN relaxation (8 atoms, 363 k-points, 6 steps): 22 s on 4 vCPUs (AMD EPYC).", "r²SCAN single point with band energies (8 atoms, 432 k-points, bands at 144 k-points): 30 s on 4 vCPUs (AMD EPYC).", "r²SCAN single point with density of states (8 atoms, 243 k-points, 1,944-point k-mesh for the density of states): 24 s on 4 vCPUs (AMD EPYC).", "r²SCAN+SOC single point with density of states (8 atoms, 243 k-points, 1,944-point k-mesh for the density of states): 21 s on 16 vCPUs (AMD EPYC).", "Together these used 17 vCPU-minutes."]}}